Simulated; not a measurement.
{"formula": "Ba2Cu2CrF12", "space_group": "P-1", "property": "relaxed structure and formation energy", "method": {"name": "r²SCAN", "program": "dft", "known_error": "On oxides and halides in our tests, it missed measured formation enthalpies by 0.07 eV per atom and volumes by 1% on average. Its competing phases and elements may have used any of our builds. Put on one zero, their energies agreed within 0.13 meV per atom in nine of ten, but about one magnetic run in fifty ended in another state."}, "notes": ["A learned potential took the relaxation's first steps, and DFT finished it. No distortion of lower symmetry was looked for, except any that an order of spins or orbitals brings, so the crystal may be unstable against one.", "The hull is built from a list of measured and predicted phases of these elements, in the same method. Most of those were relaxed by a learned potential and then loosely by DFT, which in a few left the potential's cell as it was.", "In our tests the cohesive energies of 22 transition metals missed by 0.4 eV per atom on average, and a compound carries its elements' errors in proportion.", "The states at the Fermi level are averaged over about 0.1 eV.", "A label such as F1 counts that element's sites, in the structure's order.", "The formation energy is relative to bcc Ba, fcc Cu, antiferromagnetic bcc Cr and F₂ molecules.", "Our list of phases has no other structure of this formula, so none was compared.", "Without a U, r²SCAN can turn an insulating oxide or halide with moments into a metal.", "r²SCAN can give a metal moments that are too large, or that the real one lacks, and can choose the wrong order."], "caution": "Some of these results are doubtful; see the notes after them.", "structure": {"cell": {"a": 5.255, "b": 6.916, "c": 7.333, "alpha": 64.81, "beta": 70.33, "gamma": 73.22}, "sites": [["Ba", "2i", 0.2088, 0.2945, 0.2718], ["Cu", "2i", 0.4492, 0.7218, 0.3306], ["Cr", "1a", 0, 0, 0], ["F", "2i", 0.0377, 0.7227, 0.0053], ["F", "2i", 0.0975, 0.8915, 0.2571], ["F", "2i", 0.245, 0.4625, 0.5477], ["F", "2i", 0.3292, 0.847, 0.5332], ["F", "2i", 0.3665, 0.0105, 0.8561], ["F", "2i", 0.4672, 0.407, 0.8629]], "relaxed_in": "r²SCAN", "before_relaxation": {"source": "a guess, made by putting other elements into another crystal's structure, and relaxing or resizing it with learned potentials", "space_group": "P-1", "cell": {"a": 5.268, "b": 6.85, "c": 7.344, "alpha": 64.68, "beta": 70.49, "gamma": 73.56}, "sites": [["Ba", "2i", 0.2072, 0.2954, 0.2675], ["Cu", "2i", 0.4492, 0.7203, 0.3341], ["Cr", "1a", 0, 0, 0], ["F", "2i", 0.0401, 0.715, 0.0101], ["F", "2i", 0.0997, 0.8964, 0.2552], ["F", "2i", 0.2433, 0.465, 0.5422], ["F", "2i", 0.328, 0.8451, 0.537], ["F", "2i", 0.3693, 0.0135, 0.8527], ["F", "2i", 0.4656, 0.4076, 0.8606]]}}, "values": {"formation_energy_eV_per_atom": -3.011, "energy_above_hull_meV_per_atom": 0, "cohesive_energy_eV_per_atom": 4.53, "band_gap_eV": 0.0, "states_at_fermi_level_per_eV_per_atom": 0.25, "unenhanced_sommerfeld_coefficient_mJ_per_K2_per_mol_of_atoms": 0.59, "density_g_per_cm3": 5.06, "volume_Å3_per_atom": 13.16, "magnetic_order": "ferrimagnetic", "kind_of_order_is_decided_in_this_method": false, "net_moment_μB_per_formula_unit": 0.0, "dimensions_of_bonding": 3, "is_polar": false, "nearest_neighbours_Å": {"Cu–F": 1.85, "Cr–F": 1.86, "Ba–F": 2.7}, "neighbours": {"Ba": "12 F at 2.70 to 3.14 Å [BaF₁₂ anticuboctahedron]", "Cu": "6 F at 1.85 to 2.11 Å [CuF₆ octahedron, uneven bonds, angles 82 to 98°]", "Cr": "6 F (4 at 1.86 and 2 at 1.90 Å) [CrF₆ octahedron]", "F1": "1 Cr at 1.86 Å and 2 Ba at 2.81 and 2.85 Å", "F2": "1 Cr at 1.90 Å, 1 Cu at 1.99 Å (Cr–F–Cu 130°) and 2 Ba at 3.06 and 3.14 Å", "F3": "2 Cu at 1.95 and 2.11 Å (98° apart) and 2 Ba at 2.78 and 2.80 Å", "F4": "1 Cu at 1.87 Å and 3 Ba (1 at 2.88, 1 at 2.94 and 1 at 2.95 Å)", "F5": "1 Cr at 1.86 Å, 1 Cu at 2.06 Å (Cr–F–Cu 129°) and 1 Ba at 2.80 Å", "F6": "1 Cu at 1.85 Å and 2 Ba at 2.70 and 2.71 Å"}, "shortest_distances_of_other_pairs_Å": {"Cu–Cu": 3.05, "Cu–Cr": 3.52, "Ba–Cu": 3.67, "Ba–Cr": 3.94}, "lowest_mixture_of_other_formulas": [{"formula": "Ba2Cu5F14", "space_group": "C2/c", "share_of_atoms": 0.309, "formation_energy_eV_per_atom": -2.527, "structure_is_from": "the Materials Project"}, {"formula": "Ba2Cu3F12", "space_group": "P-1", "share_of_atoms": 0.25, "formation_energy_eV_per_atom": -2.672, "structure_is_by_analogy": true}, {"formula": "BaCrF6", "space_group": "R-3m", "share_of_atoms": 0.235, "formation_energy_eV_per_atom": -3.401, "structure_is_from": "the Materials Project"}, {"formula": "BaCrF5", "space_group": "P2_12_12_1", "share_of_atoms": 0.206, "formation_energy_eV_per_atom": -3.645, "structure_is_from": "the Materials Project"}], "energy_above_that_mixture_meV_per_atom": -12}, "notes_on_the_results": {"notes": ["Another order lies about as low in the rougher runs, and the net moment is small, so the kind of order isn't decided.", "In r²SCAN+U the crystal comes out antiferromagnetic instead.", "Through its 12 F, Ba shares faces with 1 Ba and 2 Cu, edges with 4 Ba, 2 Cu and 1 Cr, and corners with 2 Ba, 2 Cu and 3 Cr. Through its 6 F, Cu shares faces with 2 Ba, edges with 2 Ba and 1 Cu, and corners with 2 Ba and 2 Cr. Through its 6 F, Cr shares edges with 2 Ba, and corners with 6 Ba and 4 Cu.", "The relaxed crystal is itself among the listed phases, one built by analogy with a form of Ba₂Cu₂VF₁₂.", "Its Fermi level lies about 0.2 eV below a gap of about 0.8 eV, with 1 hole between them for every 17 atoms."]}, "run_times": {"relaxation_and_ground_state": ["The learned potential PET-OMat, first guess at the structure, which DFT may not use (17 atoms): 11 s on 4 vCPUs (AMD EPYC).", "r²SCAN single point, 26 runs: from 10 s (17 atoms, 160 k-points, spin-polarised, light settings) to 93 s (17 atoms, 490 k-points, spin-polarised) on 16 vCPUs, summing to 20 min.", "r²SCAN relaxation, 3 runs (spin-polarised): from 33 s (17 atoms, 175 k-points, 9 steps) to 4.8 min (34 atoms, 105 k-points, 9 steps) on 16 vCPUs, summing to 7.2 min.", "r²SCAN single point with band energies, 2 runs (17 atoms, 420 k-points, spin-polarised): 70 s (bands at 583 k-points) and 96 s (bands at 64 k-points) on 16 vCPUs.", "Together these used 8.0 vCPU-hours."]}}